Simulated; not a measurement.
{"title": "A matched pair for the selective deposition of Mo: Mo(CO)₆, with Hhfac as the inhibitor, on W(110) and on Si₃N₄", "precursor": "Mo(CO)₆ [hexacarbonylmolybdenum]", "inhibitor": "Hhfac [hexafluoroacetylacetone (enol)]", "co-reactant": "H₂ [hydrogen]", "series": ["Selective deposition: each precursor, after Hhfac [hexafluoroacetylacetone (enol)], on two surfaces. The first is bare W(110), and the second is amorphous Si₃N₄ with 4.3 NH₂ and 4.3 NH per nm²", "Selective deposition: Mo(CO)₆ [hexacarbonylmolybdenum], after each inhibitor, on two surfaces. The first is bare W(110), and the second is amorphous Si₃N₄ with 4.3 NH₂ and 4.3 NH per nm²"], "method": "Plane-wave PAW DFT, on periodic slabs. Learned potentials quenched any glass and proposed the poses and paths, and r²SCAN+rVV10 refined the lowest, so it gives the structures, bond lengths and charges. The other functionals' energies are single points on those structures, with hybrids only where the slab has a gap. A lower pose or path may exist, and only a few sorts of first reaction were searched. On a layer those were up to three sorts at what is left of the surface, and one attack on the inhibitor.", "known_errors": "Such calculations failed our test of whether they predict a measured selectivity. A kinetic rule, which we fixed beforehand, turned their energies into a call of growth on one surface, on the other, or with no selectivity. It was right for 22 of 50 published cases (44%), where always saying “no selectivity” is right for 25. Of the 25 selective cases it got 6 and had 3 backwards, and it called 9 of the other 25 selective. Where all the functionals agreed it was right for 19 of 38. On 24 further cases it got 11, as does that same guess. This tests the slabs, the energies and that rule together, and says nothing of any one energy's accuracy. The simpler comparisons of rates that are given here weren't tested themselves, and neither they nor the methods' agreement should be read as a forecast of whether or where a film grows. Each surface is one small, ideal patch, which is taken to stay as it is. A rate is that of the most reactive site that was found, however scarce, so a face with few such sites can seem as reactive as one with many. Steps, grain boundaries, dirt, later reactions, the precursor's decomposition in the gas and the growth of nuclei are left out, so a ratio of first steps' rates isn't a film's selectivity. This method's transition states missed our check against measurements: r²SCAN+rVV10 put 18 of 19, mostly of small molecules on silicon and metals, lower against the gas than experiments do, and was off by 0.38 eV on average (76% of their mean size, or 3.7 decades in a rate at 250 °C), and rev-vdW-DF2 by 0.30 eV (59%). A second check judged r²SCAN+rVV10's mean errors by pass marks that we fixed beforehand. Its measurements are mostly of small molecules, and its desorptions mostly of weakly bound ones, near 200 K. The 55 free-energy barriers to desorption from metals were 22% off, mostly too high, which passes, but is no better than guessing one value for all (rev-vdW-DF2 was 30% off, mostly too low, and misses). Without Au and Ag r²SCAN+rVV10's error is 32%, which would miss. The 31 on bare oxides and graphite were 18% off, which passes (rev-vdW-DF2 was 29% off, and misses). The 20 prefactors of desorption were 1.5 decades off, mostly too high, which only just passes, but is no better than guessing one value for all. The 16 free-energy barriers to a first reaction on metals were 26% off, mostly too low, which misses (rev-vdW-DF2 was 26% off, mostly too low, and misses). The 14 free-energy barriers to a layer's decomposition on metals were 51% off, mostly too high, which misses, and is no better than guessing one value for all (rev-vdW-DF2 was 50% off, and misses). The worst was four times too high, in a perfect layer that left its fragments no free site, and 3 more layers gave no value. The 10 chances that a precursor reacts at a collision were 4.2 decades off, too high in 8, which misses, and is no better than guessing one value for all (rev-vdW-DF2 was 4.0 decades off, too high in 8, and misses). About half of those references are our estimates from the dose that saturates a face, whereas the calculation is for its best site. The 12 chances that H₂ or CH₄ reacts at a collision with a metal were 1.6 decades off, too high in 12, which passes (rev-vdW-DF2 was 1.0 decades off, too high in 10, and passes). The 43 full layers' densities were 27% off, which misses. On metals the outcome was right for 42 of 43 molecules that react on heating, and 18 of 27 that leave whole, which misses. Another 5 of its slowest cases hadn't ended. No rate was checked for a precursor of Mo, Ru or Hf, on a native oxide, or for any precursor on a layer. The Si₃N₄ slab isn't in its lowest form. The values here count from the slab as it was prepared, unless they say otherwise.", "definitions": "Energies are electronic ones, in eV, with no zero-point term. A binding energy, a top and a reaction energy count from the surface and the molecule apart, and are negative where they lie lower. A reaction's top is its highest saddle, or what stands in for one, and its products may lie higher still. Its barrier is that top above the whole molecule's bound state, as it's given. No barrier was searched between that state and the gas or a path's start, so the desorption barrier is taken as the binding's size. A reaction's values are those of the site where its path was followed, and its product may lie lower at another. A table of the fastest reaction's rates takes each method's own fastest at each temperature. But on a layer each reaction's way in from the gas was followed too, and gives the top where it's the harder step. A layer's loss counts from the intact layer, with any co-reactant apart. It's that of one of the better-held molecules, so a weaker one may go sooner, and the last ones later. A method that has no value for it is given r²SCAN+rVV10's in the fates. Those and the uptakes are a freshly dosed layer's, before any co-reactant. A star marks what is bound to the surface, and ·H a molecule or ligand that has taken up a hydrogen.", "rates": {"about": "Rates are by transition-state theory, from each named method's energies on r²SCAN+rVV10's structures, with a value for each temperature. The spread is the range of the methods' logarithms. rev-vdW-DF2 and optB88-vdW are close kin, so their agreement shows little. Gases are ideal, with their translation, rigid rotation, symmetry number and spin. Calculated vibrations are r²SCAN+rVV10's harmonic ones, of the whole molecule and of the surface's light atoms that it engages. A small imaginary one counts as real, and any under 50 cm⁻¹ is raised to that. Estimated vibrations come from a rule of ours, which turns a gas's rigid motions into soft vibrations and is fitted to calculated ones, so their prefactors are only typical ones. On 919 calculated states, most of them outside that fit, it misses the free energy's thermal part by 12% on average (about 13-fold in a rate at 280 °C), and by far more with bulky ligands, so it's shifted to match a like calculated state where there is one. For a bulky precursor that is bonded or reacting on an insulator's layer, that shift instead comes from fits of ours to how tightly its structure is held, made on about 4,000 calculated states. With each face left out in turn, they miss those states' thermal part by 5% on average (about threefold in a rate at 250 °C). They're less sure in the most crowded states, and at a top that is no saddle. On a conductor's layer the same fits are used, and are less sure, since they were made on insulators. They're corrected there by half of their mean miss on the clean face, for that precursor or else for others. Every site is taken to cover 0.2 nm², to match the calculated one, to ignore its neighbours and to trap each molecule that strikes it while it's empty. Desorption follows from that by detailed balance. “At once” marks a constant over kT/h, about 10¹³ s⁻¹, where this theory fails and no spread is given. A reaction's rate is how fast an unreacted site is converted for good, if that were its only reaction. A product can fall back until its by-product leaves, or until a further step uses it up, which is assumed to take a second. Only the time that a site spends unreacted is counted, so a rate can exceed that step's. A reaction with no barrier, whose product lies below the bound molecule, is taken straight from the gas, with no wait as that molecule, so its rate is an upper limit. A layer's group that leaves as a molecule counts as lost only once it's in the gas. An H atom that splits off an arriving molecule on a metal is assumed not to return. The rate includes the wait for a molecule, so it can't exceed the collisions, and methods that all reach that limit may still differ on the barrier. Tunnelling, other conformers and a weakly bound molecule's free gliding are left out, so the spread isn't the whole error. These are single steps on an ideal face, and not rates of growth.", "celsius": [150, 250, 350], "pressures_Pa": {"precursor": 10, "inhibitor": 100, "co-reactant": 100}}, "surfaces": {"W(110)": {"is": "bare W(110)", "work_function_eV": {"r²SCAN+rVV10": 4.99}}, "Si₃N₄": {"is": "amorphous Si₃N₄ with 4.3 NH₂ and 4.3 NH per nm²", "note": "This is one patch of 1.2 nm² of one glass, whose sites differ from each other and from other patches'. Its top has tetrahedra that share an edge, which may be unusually reactive.", "slab's_band_edges_from_the_vacuum_eV": {"r²SCAN+rVV10": {"highest_filled": -4.53, "lowest_empty": -0.76}, "HSE06-D3(BJ)": {"highest_filled": -5.15, "lowest_empty": -0.75}}}}, "precursor_on_the_clean_surfaces": {"W(110)": {"cell": "1.13 nm², 64 atoms before the gas, 3×3 k-points and 540 eV", "doubts": ["Some of these results are doubtful; see the notes after them."], "whole_molecule": {"held_by": "8 bonds between its C and the face's W, 4 bonds between its Mo and the face's W and 4 bonds between its O and the face's W", "shortest_distances_Å": {"its C to the face's W": 2.01, "its Mo to the face's W": 2.74, "its O to the face's W": 2.05}, "its_most_stretched_bond": "Mo–C, by 27%", "bader_charge_of_the_bound_molecule_e": -3.26, "binding_energy_eV": {"r²SCAN+rVV10": -5.52, "rev-vdW-DF2": -4.76, "optB88-vdW": -4.43, "spread": "1.09 eV (20%)"}, "vibrations": "calculated", "desorption": {"log10_prefactor_per_second_at_250_C": 19.9, "log10_rate_constant_per_second": {"r²SCAN+rVV10": [-46.4, -33.7, -25.1], "rev-vdW-DF2": [-37.3, -26.3, -18.9], "optB88-vdW": [-33.3, -23.1, -16.2], "spread": [13.1, 10.6, 8.9]}}}, "fastest_reaction_by_r²SCAN+rVV10_at_250_C": {"equation": "Mo(CO)₆ → Mo(CO)₅* + CO*", "doubts": ["Some of these results are doubtful; see the notes after them."], "sort": "scission of its Mo–CO bond", "lengths_at_its_top_Å": {"Mo–C, parting": 2.58}, "bader_charge_of_the_gas's_atoms_at_its_end_e": -3.26, "barrier_eV": "Its top lies below the bound state that is given.", "top_eV": {"r²SCAN+rVV10": -5.6, "rev-vdW-DF2": -4.84, "optB88-vdW": -4.5, "spread": "1.10 eV (20%)"}, "reaction_energy_eV": {"r²SCAN+rVV10": -6.22, "rev-vdW-DF2": -5.41, "optB88-vdW": -5.06, "spread": "1.16 eV (19%)"}, "vibrations": "calculated and estimated", "notes_on_the_results": {"doubts": ["A constrained structure stands in for its transition state, so its rate is rough.", "Its reaction energy is that of a lower form of the product, to which no way was calculated."]}}, "log10_rate_of_the_fastest_reaction_per_site_per_second": {"r²SCAN+rVV10": [4.2, 4.2, 4.1], "rev-vdW-DF2": [4.2, 4.1, 4.1], "optB88-vdW": [4.2, 4.1, 4.1], "spread": [0.0, 0.1, 0.0]}, "notes_on_the_results": {"doubts": ["The bound molecule has a bond far longer than in the gas (Mo–C, by 27%), so it's only loosely called whole."]}}, "Si₃N₄": {"whole_molecule": {"held_by": "1 hydrogen bond between its O and the face's H", "shortest_distances_Å": {"its O to the face's H": 2.25}, "bader_charge_of_the_bound_molecule_e": -0.04, "binding_energy_eV": {"r²SCAN+rVV10": -0.55, "rev-vdW-DF2": -0.41, "optB88-vdW": -0.62, "HSE06-D3(BJ)": -0.67, "ωB97M-V": -0.6, "spread": "0.26 eV (47%)"}, "vibrations": "calculated", "desorption": {"log10_prefactor_per_second_at_250_C": 16.8, "log10_rate_constant_per_second": {"r²SCAN+rVV10": [11.6, 12.6, "at once"], "rev-vdW-DF2": ["at once", "at once", "at once"], "optB88-vdW": [10.7, 11.9, 12.7], "HSE06-D3(BJ)": [10.1, 11.4, 12.3], "ωB97M-V": [10.9, 12.1, 12.8]}}}, "fastest_reaction_by_r²SCAN+rVV10_at_250_C": {"equation": "Mo(CO)₆ → Mo(CO)₅* + CO", "sort": "loss of its CO to the gas", "lengths_at_its_top_Å": {"Mo–C, parting": 2.66, "Mo–N, forming": 2.89}, "barrier_eV": {"r²SCAN+rVV10": 1.09, "rev-vdW-DF2": 1.07, "optB88-vdW": 1.05, "HSE06-D3(BJ)": 1.16, "ωB97M-V": 1.17, "spread": "0.12 eV (11%)"}, "top_eV": {"r²SCAN+rVV10": 0.54, "rev-vdW-DF2": 0.66, "optB88-vdW": 0.43, "HSE06-D3(BJ)": 0.49, "ωB97M-V": 0.57, "spread": "0.23 eV (43%)"}, "reaction_energy_with_the_by_product_in_the_gas_eV": {"r²SCAN+rVV10": -0.04, "rev-vdW-DF2": 0.04, "optB88-vdW": -0.15, "HSE06-D3(BJ)": -0.2, "ωB97M-V": -0.19, "spread": "0.24 eV"}, "desorption_barrier_of_the_by_product_eV": {"r²SCAN+rVV10": 0.32, "rev-vdW-DF2": 0.29, "optB88-vdW": 0.37, "HSE06-D3(BJ)": 0.35, "ωB97M-V": 0.32, "spread": "0.08 eV (25%)"}, "vibrations": "calculated", "log10_prefactor_per_second_at_250_C": 12.6}, "log10_rate_of_the_fastest_reaction_per_site_per_second": {"r²SCAN+rVV10": [-7.6, -6.2, -5.2], "rev-vdW-DF2": [-9.0, -7.4, -6.2], "optB88-vdW": [-6.2, -5.1, -4.3], "HSE06-D3(BJ)": [-6.9, -5.7, -4.8], "ωB97M-V": [-7.9, -6.4, -5.4], "spread": [2.8, 2.3, 1.9]}, "other_reactions": [{"equation": "Mo(CO)₆ → MoC₆O₆(NH₂)*, with what it took from the face in brackets", "doubts": ["Some of these results are doubtful; see the notes after them."], "r²SCAN+rVV10": {"reaction_energy_eV": -0.6}, "notes_on_the_results": {"doubts": ["Its reaction energy is that of a lower form of the product, to which no way was calculated."]}}]}}, "inhibitor_on_the_clean_surfaces": {"W(110)": {"cell": "1.13 nm², 64 atoms before the gas, 3×3 k-points and 570 eV", "whole_molecule": {"held_by": "2 bonds between its O and the face's W, 5 bonds between its C and the face's W and 1 bond between its F and the face's W", "shortest_distances_Å": {"its O to the face's W": 2.0, "its C to the face's W": 2.18, "its F to the face's W": 2.53}, "its_most_stretched_bond": "O–C, by 14%", "bader_charge_of_the_bound_molecule_e": -1.67, "binding_energy_eV": {"r²SCAN+rVV10": -3.76, "rev-vdW-DF2": -3.19, "optB88-vdW": -3.19, "spread": "0.57 eV (15%)"}, "vibrations": "calculated", "desorption": {"log10_prefactor_per_second_at_250_C": 20.1, "log10_rate_constant_per_second": {"r²SCAN+rVV10": [-24.6, -16.0, -10.2], "rev-vdW-DF2": [-17.8, -10.5, -5.6], "optB88-vdW": [-17.8, -10.5, -5.6], "spread": [6.8, 5.5, 4.6]}}}, "fastest_reaction_by_r²SCAN+rVV10_at_250_C": {"equation": "Hhfac → hfac* + H*, by O–H scission", "doubts": ["Some of these results are doubtful; see the notes after them."], "sort": "scission of its O–H bond", "lengths_at_its_top_Å": {"O–H, parting": 1.18}, "bader_charge_of_the_gas's_atoms_at_its_end_e": -2.72, "barrier_eV": {"r²SCAN+rVV10": 0.91, "rev-vdW-DF2": 0.89, "optB88-vdW": 0.94, "spread": "0.05 eV (5%)"}, "top_eV": {"r²SCAN+rVV10": -2.85, "rev-vdW-DF2": -2.3, "optB88-vdW": -2.25, "spread": "0.60 eV (21%)"}, "vibrations": "calculated", "log10_prefactor_per_second_at_250_C": 13.7, "notes_on_the_results": {"doubts": ["Its reaction energy is that of a lower form of the product, to which no way was calculated."]}}, "log10_rate_of_the_fastest_reaction_per_site_per_second": {"r²SCAN+rVV10": [4.5, 5.2, 5.2], "rev-vdW-DF2": [4.6, 5.2, 5.2], "optB88-vdW": [4.2, 5.1, 5.2], "spread": [0.4, 0.1, 0.0]}, "other_reactions": [{"equation": "Hhfac → C₅HF₆O₂* + H*, by C–H scission"}]}, "Si₃N₄": {"whole_molecule": {"held_by": "1 hydrogen bond between its O and the face's H", "shortest_distances_Å": {"its O to the face's H": 2.14}, "bader_charge_of_the_bound_molecule_e": -0.13, "binding_energy_eV": {"r²SCAN+rVV10": -0.87, "rev-vdW-DF2": -0.73, "optB88-vdW": -0.96, "HSE06-D3(BJ)": -0.75, "ωB97M-V": -0.87, "spread": "0.23 eV (26%)"}, "vibrations": "calculated", "desorption": {"log10_prefactor_per_second_at_250_C": 18.1, "log10_rate_constant_per_second": {"r²SCAN+rVV10": [9.0, 10.8, 11.9], "rev-vdW-DF2": [10.7, 12.1, 13.1], "optB88-vdW": [7.9, 9.8, 11.2], "HSE06-D3(BJ)": [10.4, 11.9, 12.8], "ωB97M-V": [9.0, 10.7, 11.9], "spread": [2.8, 2.3, 1.9]}}}, "fastest_reaction_by_r²SCAN+rVV10_at_250_C": {"equation": "Hhfac → C₅HO₂F₆* + H*", "doubts": ["Some of these results are doubtful; see the notes after them."], "sort": "a reaction in which its O–H bond parts", "bader_charge_of_the_gas's_atoms_at_its_end_e": -0.44, "vibrations": "calculated", "notes_on_the_results": {"doubts": ["No barrier was found on the path to its product. By r²SCAN+rVV10 at 250 °C its product mostly falls back, so its rate rests on the assumed further step, and would be higher if that is quicker."]}}, "log10_rate_of_the_fastest_reaction_per_site_per_second": {"r²SCAN+rVV10": [3.1, 0.0, -0.5], "rev-vdW-DF2": [1.1, -1.5, -1.3], "optB88-vdW": [4.6, 1.3, 0.4], "HSE06-D3(BJ)": [1.9, -0.9, -1.4], "ωB97M-V": [3.5, 0.4, -0.1], "spread": [3.5, 2.8, 1.8]}, "other_reactions": [{"equation": "Hhfac → hfac* + H*, by O–H scission, opening one of the face's Si–N bonds", "notes_on_the_results": {"doubts": ["At 250 °C its product mostly falls back."]}}, {"equation": "NH₂* + Hhfac → hfac* + NH₃", "doubts": ["Some of these results are doubtful; see the notes after them."], "r²SCAN+rVV10": {"top_eV": -0.09, "reaction_energy_with_the_by_product_in_the_gas_eV": -0.66}, "notes_on_the_results": {"doubts": ["Another proposed path, which might be lower, came to nothing in DFT.", "A path with a saddle 0.13 eV lower was passed over, for its poorer product or its other stages."]}}]}}, "inhibitor_layers": {"W(110)": {"form": "a layer of C₅HO₂F₆ from Hhfac, held by C–W, O–W and F–W bonds (Hhfac → C₅HO₂F₆* + ½ H₂)", "molecules_in_the_cell": 3, "molecules_per_nm2": 2.0, "height_Å": 4.3, "bonds_to_the_face": {"O–W": {"for_each_molecule": 4.0, "mean_Å": 2.13}, "C–W": {"for_each_molecule": 4.0, "mean_Å": 2.33}, "F–W": {"for_each_molecule": 1.0, "mean_Å": 2.45}}, "share_of_the_face_hidden_from_above": 0.83, "widest_opening_from_above_Å": 2.6, "widest_opening_with_one_missing_Å": 5.0, "energy_of_adding_the_first_eV": {"r²SCAN+rVV10": -4.16, "rev-vdW-DF2": -3.62, "optB88-vdW": -3.68, "spread": "0.54 eV (13%)"}, "loss_by_H₂": {"equation": "C₅HF₆O₂* + H₂ → Hhfac + H*", "doubts": ["Some of these results are doubtful; see the notes after them."], "top_eV": {"r²SCAN+rVV10": 0.74, "rev-vdW-DF2": 0.77, "optB88-vdW": 0.83, "spread": "0.09 eV (12%)"}, "note": "In r²SCAN+rVV10 its top is crossed far faster than this, and the rate is set by the escape of what leaves.", "reaction_energy_with_the_by_product_adsorbed_eV": {"r²SCAN+rVV10": 0.21, "rev-vdW-DF2": 0.32, "optB88-vdW": 0.37, "spread": "0.16 eV (76%)"}, "reaction_energy_with_the_by_product_in_the_gas_eV": {"r²SCAN+rVV10": 3.64, "rev-vdW-DF2": 3.14, "optB88-vdW": 3.34, "spread": "0.50 eV (14%)"}, "vibrations": "calculated", "log10_rate_per_molecule_per_second": {"r²SCAN+rVV10": [-42.5, -30.6, -22.5], "rev-vdW-DF2": [-33.9, -23.5, -16.6], "optB88-vdW": [-35.4, -24.8, -17.8], "spread": [8.6, 7.1, 5.9]}, "notes_on_the_results": {"doubts": ["Its path passes through a minimum at -1.51 eV in r²SCAN+rVV10, and its rate includes the wait there, with another state's vibrations standing in for that minimum's.", "This is of H₂'s binding. The bound molecule has a bond far longer than in the gas (H–H, by 21%), so it's only loosely called whole."]}}}, "Si₃N₄": {"form": "a layer of C₅HO₂F₆ from Hhfac, held by O–Si bonds, in place of some of the face's NH₂ (Hhfac + NH₂* → C₅HO₂F₆* + NH₃)", "molecules_in_the_cell": 2, "molecules_per_nm2": 1.7, "height_Å": 3.5, "bonds_to_the_face": {"O–Si": {"for_each_molecule": 1.0, "mean_Å": 1.7}}, "hydrogen_bonds": {"the face's N–H to its O": {"for_each_molecule": 1.5, "mean_Å": 2.23}}, "share_of_the_face_hidden_from_above": 0.69, "widest_opening_from_above_Å": 2.4, "widest_opening_with_one_missing_Å": 6.9, "face's_protons_left_in_the_cell": {"N–H": 11}, "energy_of_adding_the_first_eV": {"r²SCAN+rVV10": -0.68, "rev-vdW-DF2": -0.58, "optB88-vdW": -0.8, "HSE06-D3(BJ)": -0.65, "ωB97M-V": -0.82, "spread": "0.24 eV (35%)"}, "loss_by_heat": {"equation": "C₅HF₆O₂* + H* → Hhfac", "top_eV": {"r²SCAN+rVV10": 3.82, "rev-vdW-DF2": 3.54, "optB88-vdW": 3.62, "HSE06-D3(BJ)": 3.85, "ωB97M-V": 3.95, "spread": "0.41 eV (11%)"}, "reaction_energy_with_the_by_product_in_the_gas_eV": {"r²SCAN+rVV10": 4.19, "rev-vdW-DF2": 3.77, "optB88-vdW": 4.16, "HSE06-D3(BJ)": 4.08, "ωB97M-V": 4.38, "spread": "0.61 eV (15%)"}, "vibrations": "calculated", "log10_rate_per_molecule_per_second": {"r²SCAN+rVV10": [-31.8, -23.1, -17.3], "rev-vdW-DF2": [-28.5, -20.5, -15.1], "optB88-vdW": [-30.1, -21.4, -15.8], "HSE06-D3(BJ)": [-32.1, -23.4, -17.5], "ωB97M-V": [-33.4, -24.4, -18.4], "spread": [4.9, 3.9, 3.3]}}, "loss_by_H₂": {"equation": "C₅HF₆O₂* + H₂ → Hhfac + H*", "top_eV": {"r²SCAN+rVV10": 1.91, "rev-vdW-DF2": 1.87, "optB88-vdW": 1.93, "HSE06-D3(BJ)": 1.99, "ωB97M-V": 2.22, "spread": "0.35 eV (18%)"}, "reaction_energy_with_the_by_product_in_the_gas_eV": {"r²SCAN+rVV10": 1.24, "rev-vdW-DF2": 1.06, "optB88-vdW": 1.41, "HSE06-D3(BJ)": 1.07, "ωB97M-V": 1.39, "spread": "0.35 eV (28%)"}, "vibrations": "calculated", "log10_rate_per_molecule_per_second": {"r²SCAN+rVV10": [-20.8, -16.3, -13.2], "rev-vdW-DF2": [-20.2, -15.8, -12.8], "optB88-vdW": [-20.9, -16.4, -13.3], "HSE06-D3(BJ)": [-21.7, -17.0, -13.8], "ωB97M-V": [-24.4, -19.2, -15.7], "spread": [4.2, 3.4, 2.9]}}}}, "precursor_on_a_full_layer": {"Si₃N₄": {"whole_molecule": {"held_by": "no bond or hydrogen bond, going by distances", "shortest_distances_Å": {"its O to the face's H": 2.36}, "height_of_its_Mo_above_the_undisturbed_layer's_highest_heavy_atom_Å": 0.8, "bader_charge_of_the_bound_molecule_e": 0.01, "binding_energy_eV": {"r²SCAN+rVV10": -0.53, "rev-vdW-DF2": -0.36, "optB88-vdW": -0.65, "HSE06-D3(BJ)": -0.41, "ωB97M-V": -0.5, "spread": "0.29 eV (55%)"}, "vibrations": "estimated", "desorption": {"log10_prefactor_per_second_at_250_C": 16.4, "log10_rate_constant_per_second": {"r²SCAN+rVV10": [11.5, 12.4, 13.1], "rev-vdW-DF2": ["at once", "at once", "at once"], "optB88-vdW": [10.0, 11.3, 12.1], "HSE06-D3(BJ)": [12.9, "at once", "at once"], "ωB97M-V": [11.8, 12.7, "at once"]}}}, "fastest_reaction_by_r²SCAN+rVV10_at_250_C": {"equation": "[C₅HF₆O₂]* + Mo(CO)₆ → [C₅HF₆O₂]Mo(CO)₅* + CO, where the inhibitor's group is in square brackets", "sort": "an attack at a lone pair of the inhibitor's O", "lengths_at_its_top_Å": {"Mo–C, parting": 2.84, "Mo–O, forming": 2.72}, "reaction_energy_with_the_by_product_in_the_gas_eV": {"r²SCAN+rVV10": 0.78, "rev-vdW-DF2": 0.95, "optB88-vdW": 0.71, "HSE06-D3(BJ)": 1.0, "ωB97M-V": 0.85, "spread": "0.29 eV (37%)"}, "desorption_barrier_of_the_by_product_eV": {"r²SCAN+rVV10": 0.15, "rev-vdW-DF2": 0.13, "optB88-vdW": 0.19, "HSE06-D3(BJ)": 0.16, "ωB97M-V": 0.17, "spread": "0.06 eV (40%)"}, "vibrations": "estimated", "log10_prefactor_per_second_at_250_C": 12.6}, "other_reactions": [{"equation": "Mo(CO)₆ → Mo(CO)₅* + CO", "r²SCAN+rVV10": {"reaction_energy_with_the_by_product_in_the_gas_eV": 1.1}}, {"equation": "Mo(CO)₆ → MoC₆O₆(NH₂)*, with what it took from the face in brackets", "r²SCAN+rVV10": {"reaction_energy_eV": -0.12}}]}}, "precursor_on_a_layer_with_one_molecule_missing": {"W(110)": {"cell": "1.48 nm², with 112 atoms in the slab and its layer, 2×2 k-points and a cutoff of 570 eV", "whole_molecule": {"held_by": "bonding of its C to the face's W, bonding of its O to the face's W and bonding of its Mo to the face's W", "shortest_distances_Å": {"its O to the face's W": 2.06, "its C to the face's W": 2.0}, "height_of_its_Mo_above_the_undisturbed_layer's_highest_heavy_atom_Å": -1.7, "bader_charge_of_the_bound_molecule_e": -2.69, "binding_energy_eV": {"r²SCAN+rVV10": -4.13, "rev-vdW-DF2": -3.51, "optB88-vdW": -3.33, "spread": "0.80 eV (19%)"}, "vibrations": "estimated", "desorption": {"log10_prefactor_per_second_at_250_C": 20.2, "log10_rate_constant_per_second": {"r²SCAN+rVV10": [-28.4, -19.1, -12.8], "rev-vdW-DF2": [-21.1, -13.2, -7.8], "optB88-vdW": [-18.9, -11.4, -6.3], "spread": [9.5, 7.7, 6.5]}}}, "reactions": "No further reaction was searched, since in the learned potential the precursor reacts freely with the face itself. The products of scission of its Mo–CO bond didn't keep their bonds as DFT relaxed them."}, "Si₃N₄": {"whole_molecule": {"held_by": "no bond or hydrogen bond, going by distances", "shortest_distances_Å": {"its O to the face's H": 2.39}, "height_of_its_Mo_above_the_undisturbed_layer's_highest_heavy_atom_Å": -0.1, "bader_charge_of_the_bound_molecule_e": -0.02, "binding_energy_eV": {"r²SCAN+rVV10": -0.72, "rev-vdW-DF2": -0.56, "optB88-vdW": -0.89, "HSE06-D3(BJ)": -0.73, "ωB97M-V": -0.79, "spread": "0.33 eV (46%)"}, "vibrations": "estimated", "desorption": {"log10_prefactor_per_second_at_250_C": 16.4, "log10_rate_constant_per_second": {"r²SCAN+rVV10": [9.1, 10.5, 11.5], "rev-vdW-DF2": [11.1, 12.1, 12.8], "optB88-vdW": [7.2, 8.9, 10.1], "HSE06-D3(BJ)": [9.0, 10.4, 11.4], "ωB97M-V": [8.3, 9.9, 10.9], "spread": [3.9, 3.2, 2.7]}}}, "fastest_reaction_by_r²SCAN+rVV10_at_250_C": {"equation": "[C₅HF₆O₂]* + Mo(CO)₆ → [C₅HF₆O₂]Mo(CO)₅* + CO, where the inhibitor's group is in square brackets", "sort": "an attack at a lone pair of the inhibitor's O", "lengths_at_its_top_Å": {"Mo–C, parting": 3.12, "Mo–O, forming": 2.73}, "barrier_eV": {"r²SCAN+rVV10": 1.5, "rev-vdW-DF2": 1.51, "optB88-vdW": 1.49, "HSE06-D3(BJ)": 1.5, "ωB97M-V": 1.47, "spread": "0.04 eV (3%)"}, "top_eV": {"r²SCAN+rVV10": 0.78, "rev-vdW-DF2": 0.95, "optB88-vdW": 0.6, "HSE06-D3(BJ)": 0.77, "ωB97M-V": 0.68, "spread": "0.35 eV (45%)"}, "reaction_energy_with_the_by_product_in_the_gas_eV": {"r²SCAN+rVV10": 0.52, "rev-vdW-DF2": 0.66, "optB88-vdW": 0.39, "HSE06-D3(BJ)": 0.53, "ωB97M-V": 0.42, "spread": "0.27 eV (52%)"}, "desorption_barrier_of_the_by_product_eV": {"r²SCAN+rVV10": 0.21, "rev-vdW-DF2": 0.19, "optB88-vdW": 0.27, "HSE06-D3(BJ)": 0.24, "ωB97M-V": 0.22, "spread": "0.08 eV (38%)"}, "vibrations": "calculated and estimated", "log10_prefactor_per_second_at_250_C": 13.0}, "log10_rate_of_the_fastest_reaction_per_site_per_second": {"r²SCAN+rVV10": [-9.6, -7.7, -6.4], "rev-vdW-DF2": [-11.7, -9.4, -7.8], "optB88-vdW": [-7.5, -6.0, -4.9], "HSE06-D3(BJ)": [-9.5, -7.6, -6.3], "ωB97M-V": [-8.4, -6.7, -5.6], "spread": [4.2, 3.4, 2.9]}, "other_reactions": [{"equation": "Mo(CO)₆ → Mo(CO)₅* + CO", "r²SCAN+rVV10": {"reaction_energy_with_the_by_product_in_the_gas_eV": 0.37}}, {"equation": "Mo(CO)₆ → MoC₆O₆(NH₂)*, with what it took from the face in brackets", "r²SCAN+rVV10": {"top_eV": 0.76, "reaction_energy_eV": -0.59}}]}}, "comparison": {"about": "These are calculated steps on ideal slabs, and no forecast of whether or where a film grows, even where the methods agree. A rule that we built on such steps called 22 of 50 published cases of selective deposition rightly (44%), where always saying “no selectivity” gets 25. What follows comes from the same states as the rates above. The precursor's uptake is how often an empty site gains it for at least a second. Where the bound molecule stays that long, every collision is assumed to count, less any that a calculated saddle before that state turns back. Otherwise it's the collisions times the chance of its likeliest reaction that leaves its central atom there. It has a range where a product can fall back or carry that atom off, or where the whole molecule, if it ignored its neighbours, would fill most sites but leaves within a second, as the further step that uses that state up takes a second or no time. Where r²SCAN+rVV10 has a by-product leave within that second, its calculated exit is the further step, and gives no range. By our own criterion the inhibitor stays where a lone molecule takes the layer's form within 100 s at 100 Pa, and then can't return to the gas within a second. A form that loses an H to a metal, or an acidic one to a bare metallic nitride's N or a metal's adsorbed O (whose hop to the metal is assumed), stays instead unless it's over 0.2 eV uphill in free energy, with that H adsorbed or gone as H₂ at 0.1 Pa, and always where we lack the H's energy. The layer is then taken to be complete, unless heat removes one of its molecules, or takes one over the top of a scission on a metal (other than a β hydrogen's), within a second, which may only thin it, and the precursor then has no rate. Nor has it where a form that wouldn't last crosses such a top, or loses one of two fragments other than H, sooner than it returns to the gas. Otherwise, where no form stays the surface is taken to be clean, though a few molecules may still break there, and where only another form does, whose layer wasn't calculated, the precursor has no rate. A layer is full by our own cut-off on what a further molecule gains, and a missing molecule's site is as it was before the inhibitor came. Further bonds, cross-links and reactions of a molecule's leftover ligands are left out, and only a few sorts of loss were searched. A form that has given off a by-product is assumed not to return, though on a hydroxylated oxide it might, by taking a neighbouring OH's proton.", "the_inhibitor's_fate": {"W(110)": {"note": "These leave out its decomposition, which has no calculated rate.", "r²SCAN+rVV10": ["stays unless it decomposes", "stays unless it decomposes", "stays unless it decomposes"], "rev-vdW-DF2": ["stays unless it decomposes", "stays unless it decomposes", "stays unless it decomposes"], "optB88-vdW": ["stays unless it decomposes", "stays unless it decomposes", "stays unless it decomposes"]}, "Si₃N₄": {"r²SCAN+rVV10": ["stays", "stays", "stays"], "rev-vdW-DF2": ["stays", "stays", "stays"], "optB88-vdW": ["stays", "stays", "stays"], "HSE06-D3(BJ)": ["stays", "stays", "stays"], "ωB97M-V": ["stays", "stays", "stays"]}}, "log10_of_the_precursor's_uptake_on_W(110)_over_that_on_Si₃N₄": {"without the inhibitor": {"r²SCAN+rVV10": [11.8, 10.3, 9.3], "rev-vdW-DF2": [13.2, 11.5, 10.3], "optB88-vdW": [10.4, 9.2, 8.4], "spread": [2.8, 2.3, 1.9]}}, "at_250_C": {"the inhibitor": "By r²SCAN+rVV10, on W(110) the inhibitor stays unless it decomposes, and on Si₃N₄ it stays. On W(110) one more molecule would still lower the free energy, by about 1.2 eV, so a real layer is probably denser, and may block better. On W(110) no rate is given for the layer's loss by heat.", "without the inhibitor": "By r²SCAN+rVV10, on W(110) the precursor binds by 5.5 eV and stays, and is assumed to be taken up at every collision, which is an upper limit, as any barrier on its way in is left out. On W(110) its bound state already has a bond far longer than in the gas, and so is partly reacted. On Si₃N₄ the precursor is taken up by reacting (Mo(CO)₆ → Mo(CO)₅* + CO), at about 10^-6 s⁻¹. Its calculated uptake is at least tenfold faster on W(110) by all 3 methods."}}, "run_times": {"about": "Measured hours of all the calculations that this pair draws on, most of which other records share. A card is a GPU.", "programs": ["dft", "dft", "PET-MAD-S 1.6.0", "dft-python", "simple-dftd3 1.7"], "r²SCAN+rVV10": {"core_hours": 1536.75, "card_hours": 0.4}, "rev-vdW-DF2": {"core_hours": 167.26}, "optB88-vdW": {"core_hours": 185.98}, "HSE06-D3(BJ)": {"core_hours": 0.22, "card_hours": 0.27}, "ωB97M-V": {"core_hours": 0.55, "card_hours": 0.52}, "searches, and other runs": {"core_hours": 531.52, "card_hours": 0.25}}}